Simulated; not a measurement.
{"formula": "Mn2SnF8", "space_group": "C2/m", "property": "magnetic ground state among collinear orders", "method": {"name": "r²SCAN+U (U = 1.7 eV on Mn)", "program": "dft", "known_error": "On oxides and halides with a U in our tests, it told rightly whether a magnet has a net moment or is an antiferromagnet in 158 of 184, missed measured ordered moments by 0.3 μB on average, and gave an order to 10 of 11 that really have none. Its competing phases and elements may have used one too. Put on one zero, their energies agreed within 0.13 meV per atom in nine of ten, but about one magnetic run in fifty ended in another state."}, "notes": ["The moments are spins alone, and a site's is that within a sphere whose radius is about 0.4 of its atom's shortest bond.", "A label such as F2 counts that element's sites, in the structure's order.", "The values with spin–orbit coupling rest on a further run, with no atom moved and the spins started along c. All the others leave it out.", "In our tests on five chlorides and bromides, the gap in r²SCAN with a U was up to 1.5 eV too narrow. We have tested no fluoride, whose gap may be several eV too narrow."], "caution": "Some of these results are doubtful; see the notes after them.", "structure": {"cell": {"a": 9.193, "b": 7.054, "c": 4.43, "beta": 104.09}, "sites": [["Mn", "4i", 0.3584, 0, 0.6703], ["Sn", "2a", 0, 0, 0], ["F", "4i", 0.1388, 0, 0.7296], ["F", "4i", 0.4075, 0, 0.2171], ["F", "8j", 0.1289, 0.1998, 0.2443]], "relaxed_in": "r²SCAN+U (U = 1.7 eV on Mn)", "starting_structure": "a calculated one from the Alexandria database"}, "values": {"magnetic_order": "antiferromagnetic", "kind_of_order_is_decided_in_this_method": true, "net_moment_μB_per_formula_unit": 0.0, "site_moments_μB": {"Mn": [4.25, -4.25], "F2": [0.04, -0.04]}, "with_spin_orbit": {"sizes_of_spin_moments_μB": {"Mn": 4.25}}, "without_it_on_the_same_k_points": {"sizes_of_spin_moments_μB": {"Mn": 4.25}}, "list_of_orders": [{"order": "the ground state's order (spins opposed in none of the Mn–Mn pairs at 3.31 Å, all at 3.41 Å, half at 4.15 Å and all at 4.43 Å)", "energy_meV_per_magnetic_atom": -5.9}, {"order": "spins opposed in none of the Mn–Mn pairs at 3.31 Å, all at 3.41 Å, all at 4.15 Å and all at 4.43 Å", "energy_meV_per_magnetic_atom": -5.7}, {"order": "spins opposed in none of the Mn–Mn pairs at 3.31 Å, all at 3.41 Å, none at 4.15 Å and all at 4.43 Å", "energy_meV_per_magnetic_atom": -5.2}, {"order": "spins opposed in all of the Mn–Mn pairs at 3.31 Å, none at 3.41 Å, none at 4.15 Å and all at 4.43 Å", "energy_meV_per_magnetic_atom": -4.8}, {"order": "parallel spins", "energy_meV_per_magnetic_atom": 0}]}, "ground_state": {"method": "r²SCAN+U", "program": "dft", "energy_above_hull_meV_per_atom": 44}, "notes_on_the_results": {"notes": ["By their coarse meshes of k-points, the list's energies can be several meV off.", "Spins are parallel out to 3.31 Å, and opposed in all of the Mn–Mn pairs at 3.41 Å and in half at 4.15 Å. The spins form alternating (111) layers, 3.2 Å apart. The pairs that F bridges at over 140° are Mn–F–Mn at 4.43 Å (158°), all opposed.", "This is the lowest state found from 17 collinear starts. The list's distances and energies, per Mn, are from rougher runs with fewer k-points, on the structure relaxed from parallel spins. With the full k-points, and relaxed only where that promised a gain, this state lies 5.9 meV per Mn below parallel spins. Relaxing this order promised next to no gain, so its structure is the one to which the parallel start relaxed. The list leaves out further states, from −4.7 up."]}}